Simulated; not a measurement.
{"formula": "Ni2Mo3O8", "space_group": "P6_3mc", "property": "relaxed structure and ground state", "method": {"name": "PBE+U (U = 6.2 eV on Ni and 4.38 eV on Mo)", "program": "dft", "in_general": "The crystal is relaxed with density functional theory in a plane-wave PAW code, using PBE+U, with spin. That is PBE, a GGA functional, with Dudarev's U of 2.4 eV on V, 2.8 eV on Cr, 3.9 eV on Mn, 3.5 eV on Fe, 3.32 eV on Co, 6.2 eV on Ni, 4.38 eV on Mo and 6.2 eV on W. DFT starts from a learned potential's guess (PET-MAD or PET-OMat) where that lies near the starting structure, and from the starting structure too where the guess goes far. A few collinear magnetic orders are tried wherever a moment survives, and the relaxation keeps the starting symmetry unless such an order, or an order of the orbitals, lowers it. All this is at 0 K, for perfectly ordered crystals, without zero-point energy, spin–orbit coupling or long-range dispersion forces. Each U acts on the metal's d orbitals, made orthogonal to its neighbours' orbitals. The values are those that Wang et al. use (2021, Sci. Rep. 11, 15496), but we refitted V's, Cr's and Fe's to measured enthalpies, since theirs act on other orbitals and are too strong on these. With a U the d electrons can settle in several states. So where a magnetic ion's electrons have a choice of orbitals, or a magnet has little or no gap, the DFT code searches for the lowest state within the cell. Where its orbitals have less symmetry than the crystal, the atoms are free to follow.", "caveats": ["The reference energies of O₂, F₂, Cl₂ and each metal with a U, and most values of U, were fitted to measured formation enthalpies, which may have included this crystal's."]}, "caution": "Some of these results are doubtful; see the notes after them.", "structure": {"cell": {"a": 5.806, "c": 10.08}, "sites": [["Ni", "2b", "1/3", "2/3", 0], ["Ni", "2b", "1/3", "2/3", 0.4364], ["Mo", "6c", 0.1457, 0.8543, 0.6991], ["O", "2a", 0, 0, 0.0584], ["O", "2b", "1/3", "2/3", 0.8003], ["O", "6c", 0.1682, 0.8318, 0.3133], ["O", "6c", 0.4879, 0.5121, 0.5838]], "relaxed_in": "PBE+U (U = 6.2 eV on Ni and 4.38 eV on Mo)", "starting_structure": "a calculated one from the Materials Cloud three-dimensional crystals database, as copied in the data set Massive Atomic Diversity", "before_relaxation": {"space_group": "P6_3mc", "cell": {"a": 5.716, "c": 9.748}, "sites": [["Ni", "2b", "1/3", "2/3", 0], ["Ni", "2b", "1/3", "2/3", 0.4347], ["Mo", "6c", 0.1466, 0.8534, 0.6994], ["O", "2a", 0, 0, 0.0565], ["O", "2b", "1/3", "2/3", 0.8033], ["O", "6c", 0.1706, 0.8294, 0.3167], ["O", "6c", 0.4892, 0.5108, 0.58]]}}, "values": {"volume_Å3_per_atom": 11.32, "density_g_per_cm3": 6.02, "formation_energy_eV_per_atom": -1.625, "band_gap_eV": 2.38, "least_direct_gap_eV": 2.4, "magnetic_order": "ferrimagnetic", "net_spin_moment_μB_per_formula_unit": 0.0, "largest_atomic_spin_moment_μB": 1.71}, "notes_on_the_results": {"notes": ["Relaxed Ni₂Mo₃O₈: space group P6_3mc, 26 atoms in the primitive cell, 11.32 Å³ per atom, 6.02 g/cm³", "Neighbours: Ni1 has 4 O (3 at 1.99 and 1 at 2.01 Å) [NiO₄ tetrahedron, angles 103 to 115°]. Ni2 has 6 O (3 at 2.07 and 3 at 2.15 Å) [NiO₆ octahedron, angles 78 to 97°]. Mo has 6 O at 1.96 to 2.15 Å and 2 Mo at 2.54 Å [MoO₆ octahedron, angles 78 to 100°]. O1 has 3 Mo at 2.04 Å. O2 has 1 Ni at 2.01 Å and 3 Mo at 2.15 Å. O3 has 2 Mo at 1.96 Å and 1 Ni at 2.07 Å. O4 has 2 Ni at 1.99 and 2.15 Å and 2 Mo at 2.10 Å. The shortest Ni–Mo distance is 3.25 Å and Ni–Ni 3.41 Å.", "DFT ends in this structure from the starting structure. From a learned potential's guess it ends instead in another form, with space group Cmc2_1 and 12.10 Å³ per atom, which is 63 meV per atom lower. That form is ferrimagnetic, with moments of up to 1.71 μB within atomic spheres.", "Written out, that form is {\"group\": \"Cmc2_1\", \"cell\": {\"a\": 6.303, \"b\": 10.756, \"c\": 9.28}, \"sites\": [[\"Ni\", \"4a\", 0, 0.1658, 0], [\"Ni\", \"4a\", 0, 0.1686, 0.3846], [\"Mo\", \"4a\", 0, 0.3383, 0.7124], [\"Mo\", \"8b\", 0.2449, 0.4174, 0.214], [\"O\", \"4a\", 0, 0.0195, 0.8407], [\"O\", \"4a\", 0, 0.1665, 0.5962], [\"O\", \"4a\", 0, 0.328, 0.1255], [\"O\", \"4a\", 0, 0.4981, 0.3285], [\"O\", \"8b\", 0.213, 0.241, 0.843], [\"O\", \"8b\", 0.246, 0.0839, 0.1215]]}", "Neighbours in that form: Ni1 has 6 O at 2.10 to 2.16 Å [NiO₆ octahedron, angles 78 to 95°]. Ni2 has 4 O (1 at 1.96, 1 at 2.06 and 2 at 2.09 Å) [NiO₄, with angles of 101, 115 and 120°]. Mo1 and Mo2 have 6 O at 1.99 to 2.14 Å [MoO₆ octahedron, angles 80 to 107°]. O1 and O5 have 2 Ni at 2.06 to 2.16 Å and 2 Mo at 2.09 to 2.10 Å. O2 has 1 Ni at 1.96 Å and 3 Mo at 2.14 Å. O3 and O6 have 2 Mo at 1.99 to 2.00 Å and 1 Ni at 2.10 to 2.11 Å. O4 has 3 Mo (1 at 2.06 and 2 at 2.07 Å). The shortest Mo–Mo distance is 3.05 Å, Ni–Mo 3.23 Å and Ni–Ni 3.57 Å.", "What follows is of the first structure, and not of that form.", "Formation energy: −1.625 eV per atom, from Ni's fitted energy, Mo's fitted energy and O₂'s fitted energy.", "Magnetism: ferrimagnetic, with no net moment. Its opposed Ni moments are equal, as in an antiferromagnet, and it counts as ferrimagnetic only because no symmetry relates their sites. Spins are opposed in all of the Ni1–Ni2 pairs at 3.41 Å and in all at 4.40 Å. The moments within atomic spheres, whose radii are about 0.4 of each atom's shortest bond and so grow with it, are Ni1 1.69, Ni2 −1.71 μB.", "This is the lowest state found from 12 collinear starts. On the structure relaxed from parallel spins, rougher runs with fewer k-points give the states these energies in meV per Ni, by the share of Ni1–Ni2 pairs that are opposed: 2/3 at 3.41 Å and all at 4.40 Å, −1.8; this order (all at 3.41 Å and all at 4.40 Å), −1.8; all at 3.41 Å and none at 4.40 Å, −1.8; 2/3 at 3.41 Å and none at 4.40 Å, −1.5; parallel, 0. With the full k-points, and relaxed only where that promised a gain, this state lies 1.8 meV per Ni below parallel spins. Relaxing this order promised next to no gain, so its structure is the one to which the parallel start relaxed. The order that is lowest in the list has no final run to set against this one, so the pattern of the opposed spins is in doubt. The list leaves out further states, from −1.2 up.", "Occupations of the d shells' natural orbitals, out of 1 for each spin, with U = 4.38 eV on Mo and 6.2 eV on Ni: Ni1, majority 1.00 × 4, 0.99 and minority 1.00 × 2, 0.99, 0.10 × 2; Ni2, majority 1.00 × 5 and minority 1.00 × 3, 0.13 × 2; Mo, 0.63, 0.58, 0.35, 0.32, 0.27 in both spins.", "These electrons may settle in several states, and this is the lowest that a search found in this cell.", "Band gap (PBE+U): 2.38 eV, indirect, from M to a point near k = (0.29, 0.29, 0). Both edges belong to the spin of the negative moments. The least direct gap within one spin is 2.40 eV, at M. Here k is in the reciprocal axes of the conventional cell."], "on_the_method": {"caveats": ["Relaxing this order promised next to no gain, so its structure is the one to which the parallel start relaxed. The order that is lowest in the list has no final run to set against this one, so the pattern of the opposed spins is in doubt."]}}, "run_times": {"this_calculation": ["The learned potential PET-OMat, first guess at the structure, which DFT may not use (26 atoms): 15 s on 4 vCPUs (AMD EPYC).", "PBE+U single point, 4 runs (26 atoms): from 23 s (32 k-points, light settings) to 68 s (48 k-points, spin-polarised) on 4 vCPUs, summing to 3.1 min.", "PBE+U search for the lowest filling of the orbitals, 5 runs (26 atoms, spin-polarised, light settings): from 17 s (12 k-points) to 18 min (18 k-points) on 4 vCPUs, summing to 28 min.", "PBE+U single point, 96 runs: from 12 s (26 atoms, 24 k-points, light settings) to 2.1 min (52 atoms, 16 k-points, spin-polarised, light settings) on 4 vCPUs, summing to 46 min.", "PBE+U single point, 2 runs (spin-polarised): 25 s (26 atoms, 196 k-points) and 76 s (52 atoms, 60 k-points) on 16 vCPUs (Intel Xeon).", "PBE+U relaxation, 10 runs (spin-polarised): from 18 s (26 atoms, 48 k-points, 5 steps) to 84 s (52 atoms, 16 k-points, 8 steps) on 16 vCPUs, summing to 6.6 min.", "PBE+U relaxation (26 atoms, 32 k-points, spin-polarised, 7 steps): 45 s on 4 vCPUs (Intel Xeon).", "PBE+U single point with band energies, 2 runs (26 atoms, 196 k-points, spin-polarised): 23 s (bands at 41 k-points) and 41 s (bands at 32 k-points) on 16 vCPUs.", "Together these used 7.7 vCPU-hours."]}}